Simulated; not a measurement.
{"formula": "Eu9MgB20O41S2", "space_group": "P6_3/m", "property": "a calculation that gave no result", "of": "relaxed structure and ground state", "method": {"name": "vdW-DF-cx", "program": "VASP 6.6.1", "in_general": "The crystal is relaxed with density functional theory in VASP, a plane-wave PAW code, using vdW-DF-cx, a nonlocal van der Waals functional, with spin. DFT starts from a learned potential's guess (PET-MAD or PET-OMat) where that lies near the starting structure, and from the starting structure too where the guess goes far. A few collinear magnetic orders are tried wherever a moment survives, and the relaxation keeps the starting symmetry unless such an order lowers it. All this is at 0 K, for perfectly ordered crystals, without zero-point energy, spin–orbit coupling or a Hubbard U. VASP gives the energies, forces and stresses, and our own optimiser moves the atoms and the cell, with the stress corrected for the finite cutoff."}, "notes": ["Its times may leave out other runs that it had begun."], "structure": {"relaxed_in": null, "starting_structure": "a measured one from the Crystallography Open Database", "before_relaxation": {"space_group": "P6_3/m", "cell": {"a": 8.271, "c": 24.919}, "sites": [["Eu", "6h", 0.0898, 0.3155, 0.25], ["Eu", "12i", 0.1081, 0.7729, 0.6038], ["Mg", "2b", 0, 0, 0], ["B", "4f", "1/3", "2/3", 0.5313], ["B", "12i", 0.1357, 0.5019, 0.6999], ["B", "12i", 0.1386, 0.7328, 0.0377], ["B", "12i", 0.1447, 0.628, 0.1318], ["O", "4f", "1/3", "2/3", 0.5886], ["O", "6h", 0.4254, 0.3911, 0.25], ["O", "12i", 0.0259, 0.3968, 0.6538], ["O", "12i", 0.0858, 0.8592, 0.0527], ["O", "12i", 0.1127, 0.5926, 0.0728], ["O", "12i", 0.1796, 0.6971, 0.6939], ["O", "12i", 0.1845, 0.4806, 0.1484], ["O", "12i", 0.2042, 0.734, 0.5132], ["S", "4e", 0, 0, 0.1711]]}}, "notes_on_the_results": {"notes": ["It was stopped before it finished."]}, "run_times": {"this_calculation": ["The learned potential PET-OMat, first guess at the structure, which DFT may not use (146 atoms): 31 s on 4 vCPUs (AMD EPYC).", "VASP, vdW-DF-cx single point (146 atoms, 9 k-points, spin-polarised, light settings): 2.0 h on 32 vCPUs (AMD EPYC).", "The learned potential PET-OMat, finite-difference Hessian to precondition DFT's relaxation (146 atoms): 31 s on 4 vCPUs (Intel Xeon).", "VASP, vdW-DF-cx relaxation, unfinished (146 atoms, 32 k-points, spin-polarised): 5.0 h on 32 vCPUs (AMD EPYC).", "VASP, vdW-DF-cx single point, unfinished (146 atoms, 9 k-points, spin-polarised, light settings): 10 h on 32 vCPUs (AMD EPYC).", "Together these used 545 vCPU-hours."]}}